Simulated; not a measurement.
{"formula": "CuPdSbS3", "space_group": "P2_12_12_1", "property": "point defect", "of": {"defect": "V on Cu's site"}, "method": {"name": "r²SCAN supercell at one k-point, searched from several starting structures in PBEsol, corrected for its size, and set against HSE06's band edges", "program": "VASP 6.6.1, with our DFT code for the band edges and the permittivity, and pydefect 0.10.1 for the correction", "known_error": "Twenty-nine levels of Ti to Cu, nearly all in tetrahedral semiconductors, were 0.2 eV from measured ones on average, but both in gaps of over 3.5 eV were 0.8 too high; formation energies were 0.5 eV off for Schottky and Frenkel pairs, nearly all in halides, and a like calculation of neutral oxygen vacancies was 0.8 eV off."}, "notes": ["Charges from +4 to −2 were calculated, in a supercell of 96 atoms whose images lie 12.6 Å apart. There, at one mean-value k-point, away from Γ, VASP relaxed 38 defect structures with PBEsol, and then, with r²SCAN, the best at each charge that the defect held. A relaxation stops, often at its first step in the second functional, once it is predicted to gain under 4 meV more in the first or 8 meV in the second, and that gain is counted. One that runs out of steps may have up to 50 meV left. The size correction (after Kumagai and Oba) uses a static permittivity of 20 to 29 by axis.", "Only the nearest neighbours are listed, so longer bonds may be left out.", "The remaining notes are on the crystal's structure and ground state.", "r²SCAN puts Cu's and Ag's filled d levels too high, so such a compound's gap is typically 0.6 to 1.1 eV too narrow, and can close."], "caution": "Some of these results are doubtful; see the notes after them.", "values": {"host_band_gap_eV": 1.34, "stable_charges": [2, 1, 0], "further_charges_may_be_stable": true, "transition_levels": [{"charges": "+2/+1", "above_valence_band_eV": 0.76, "below_conduction_band_eV": 0.58}, {"charges": "+1/0", "above_valence_band_eV": 1.28, "below_conduction_band_eV": 0.07}], "formation_energy_with_fermi_level_at_valence_band_top_eV": {"+2": 0.3, "+1": 1.06, "0": 2.33}, "formation_energy_with_fermi_level_in_mid_gap_eV": 1.64, "growth_for_these_energies": {"favours_the_defect": "most", "chemical_potentials_from_elements_at_0_K_eV": {"V": -2.92, "Cu": -0.6}, "in_equilibrium_with": ["solid PdS from the Materials Project", "solid PdSb₂S₄ (structure by analogy)", "solid PdSbS from the Materials Project", "solid Cu₃VS₄ from the Materials Project"]}, "unpaired_electrons": {"+2": 2, "+1": 3, "0": 4}, "capture_of_a_carrier": {"charge_before": 1, "captures": "hole", "zero_phonon_line_eV": 0.76, "relaxation_energy_eV": 0.15, "mean_phonon_energy_meV": 25, "huang_rhys_factor": 6.0, "classical_barrier_to_nonradiative_capture_eV": 0.61, "emission_peak_if_radiative_eV": 0.61, "emission_width_at_300_K_eV": 0.22}}, "structure": {"cell": {"a": 5.013, "b": 7.557, "c": 12.714}, "sites": [["Cu", "4a", 0.0266, 0.1184, 0.4361], ["Pd", "4a", 0.0059, 0.6303, 0.7508], ["Sb", "4a", 0.0417, 0.1241, 0.1278], ["S", "4a", 0.2203, 0.1284, 0.9134], ["S", "4a", 0.2284, 0.6295, 0.9161], ["S", "4a", 0.2491, 0.379, 0.7054]], "relaxed_in": "r²SCAN", "starting_structure": "a calculated one from the Open Quantum Materials Database"}, "ground_state": {"method": "r²SCAN", "program": "our DFT code", "energy_above_hull_meV_per_atom": 0, "magnetic_order": "none"}, "notes_on_the_results": {"notes": ["Aligned by the mean electrostatic potential, HSE06's valence-band top lies 0.50 eV below r²SCAN's, and its conduction-band bottom 0.15 eV above r²SCAN's, whose gap is 0.70 eV with the supercell's settings. These values leave out spin–orbit coupling, which narrows the ground state's gap by 0.03 eV. Unless it is said below, a deep level stays put while those edges move, so its depth changes by that edge's shift.", "At a charge of 0 the electron has a wide orbital made of the band's own states, so that electron's energy is counted from the conduction-band bottom, and moves with it from r²SCAN to HSE06.", "At a charge of +2, with two unpaired electrons and 84% of the atoms' spin on one V, it has 4 S at 2.29 to 2.33 Å, where Cu had 4 S at 2.28 Å. At a charge of +1, with three unpaired electrons and 78% of the atoms' spin on one V, it has 4 S at 2.32 to 2.38 Å, where Cu had 4 S at 2.28 Å. At a charge of 0, with four unpaired electrons and 62% of the atoms' spin on one V, it has 4 S at 2.31 to 2.36 Å, where Cu had 4 S at 2.28 Å.", "At a charge of +1 the defect can capture a hole from the valence-band top, which frees 0.76 eV. The atoms then move, by 2.5 amu^½ Å in mass-weighted distance, and give 0.15 eV to phonons, so the emission peaks at 0.61 eV. Of that relaxation, 0.04 eV is the correction for the cell's size, mostly for the ions' polarisation beyond it. The motion and its forces are only those within the cell. By the forces that set off that motion, the phonons' mean energy is 25 meV, and so the Huang–Rhys factor is 6.0. That makes the band 0.15 eV wide at half its height in the cold, and 0.22 eV at 300 K. The two states' parabolas cross 0.61 eV up, which is the classical barrier to capture without light. Any error in HSE06's gap passes into these energies. Stiff modes rule the phonons' mean energy, so the Huang–Rhys factor is a lower bound. This isn't the light of a transition within V's own d or f shells, which wasn't calculated. In our tests in GaN, this method's emission peaks were 0.15 to 0.9 eV too low.", "Where V has a partly filled d or f shell, its levels are less sure, since r²SCAN misplaces such a shell. At a charge of +4 a state with four unpaired electrons lay lowest in PBEsol, but had some of its charge in a band. So the one that was kept, with no unpaired electrons, may be an excited state, and that charge more stable than it seems. This method has missed carriers that trap themselves on low-spin Co in its oxides, so it may miss one on Pd here, and a level near a band edge may in truth be deeper.", "These numbers aren't settled, and are only for information. With the Fermi level at the valence-band top, the formation energy came out at 0.65 eV at a charge of +4.", "With the Fermi level at the valence-band top, the formation energy is 3.82 eV at a charge of −1 and 5.69 eV at −2. By these runs those charges are never stable, and in a larger cell the defect may not keep them."]}, "run_times": {"this_property": ["Our DFT code, r²SCAN single point (24 atoms, 24 k-points): 25 s on 4 vCPUs (Intel Xeon 6975P-C).", "Our DFT code, HSE06 single point with band energies (24 atoms, 54 k-points, bands at 3 k-points): 5.2 min on 32 vCPUs (Intel Xeon).", "Our DFT code, r²SCAN single point with band energies (24 atoms, 48 k-points, bands at 4 k-points): 47 s on 4 vCPUs (Intel Xeon).", "Our DFT code, r²SCAN DFPT Γ-point phonons, permittivity and Born charges with their ground state (24 atoms, 96 k-points, further k-points of its own for the field's response): 9.1 min on 16 vCPUs (Intel Xeon).", "pydefect, finite-size charge corrections, 41 runs: 2 to 4 s each on 4 vCPUs, summing to 1.7 min.", "Its runs, timed or not, include those on the perfect crystal, and any on an element, but not those behind its hull of competing phases."]}}